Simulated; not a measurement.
{"formula": "Ba5Sn3", "space_group": "I4/mcm", "property": "surface energy and work function", "of": {"face": "(1 0 1)", "termination": "half a plane of Ba, with Ba at 0.32 Å and Sn at 0.92 Å beneath it as cut"}, "method": {"name": "r²SCAN on a slab", "program": "dft"}, "notes": ["The cut leaves half of one plane on each side, and a face that ends in a whole plane can have very different values.", "The cut breaks 12.5 Ba–Sn (3.65 to 4.29 Å), 9.1 Ba–Ba (4.12 to 4.63 Å) and 1.1 Sn–Sn (2.93 Å) bonds per nm², for the two new faces together.", "The slab is bare and stoichiometric. A learned potential (PET-OMat) chose its cut and starting positions, from which r²SCAN relaxed it, with its middle held.", "The values leave out spin–orbit coupling."], "caution": "Some of these results are doubtful; see the notes after them.", "structure": {"cell": {"a": 9.07, "c": 17.177}, "sites": [["Ba", "4c", 0, 0, 0], ["Ba", "16l", 0.1806, 0.6806, 0.1412], ["Sn", "4a", 0, 0, 0.25], ["Sn", "8h", 0.3857, 0.8857, 0]], "relaxed_in": "r²SCAN", "starting_structure": "a calculated one from the Materials Project", "slab": {"atoms": 64, "thickness_A": 16.0, "surface_cell": {"a": 10.72, "b": 16.72, "gamma": 100.5}}}, "values": {"surface_energy_J_per_m2": null, "work_function_eV": null}, "ground_state": {"method": "r²SCAN", "program": "dft", "energy_above_hull_meV_per_atom": 16, "magnetic_order": "none"}, "notes_on_the_results": {"notes": ["More than 3.5 Å below the face, neighbouring atoms move 0.6 Å against each other as the slab relaxes, so it may no longer be a piece of this crystal. So its figures are unreliable, and none is given as a value."], "on_the_method": {"known_error": "None applies, since it gives no value."}}, "run_times": {"this_property": ["The learned potential PET-OMat, first guess at the structure, which DFT may not use (16 atoms): 7 s on 4 vCPUs (AMD EPYC).", "The learned potential PET-OMat, screening and relaxations of candidate slabs, 3 runs (at most 112 atoms): from 41 s (1 face) to 7.1 min (14 faces) on 16 vCPUs, summing to 8.8 min.", "r²SCAN relaxation in a fixed cell, 6 runs (cell with vacuum): from 36 s (32 atoms, 16 k-points, 4 steps) to 3.5 min (64 atoms, 12 k-points, 5 steps) on 16 vCPUs (AMD EPYC), summing to 9.5 min.", "r²SCAN single point, 10 runs: from 33 s (32 atoms, 36 k-points, cell with vacuum) to 4.0 min (64 atoms, 24 k-points, cell with vacuum) on 16 vCPUs (AMD EPYC), summing to 15 min.", "r²SCAN single point with band energies (32 atoms, 30 k-points, bands at 12 k-points, cell with vacuum): 2.1 min on 16 vCPUs (AMD EPYC).", "Together these used 9.5 vCPU-hours.", "These runs were for 6 cuts of its faces together."]}}